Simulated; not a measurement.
{"formula": "BaPd2SbP", "space_group": "I4/mmm", "property": "surface energy and work function", "of": {"face": "(1 1 8)", "termination": "Ba, with Pd at 0.57 Å beneath it as cut"}, "method": {"name": "r²SCAN on a slab", "program": "dft", "known_error": "In our r²SCAN tests, work functions were 0.2 eV too low on average and up to 0.7 (37 faces of 16 crystals), and five elements' mean surface energies within 21% of measurement; compounds' are untested."}, "notes": ["The surface stress is rough: in our test on one face of a metal, it went from 0.8 to 1.9 N/m with the mesh and the thickness.", "The cut breaks 7.4 Ba–Sb (3.50 Å), 5.5 Pd–Sb (2.74 to 2.87 Å), 3.7 Ba–P (3.37 Å), 3.7 Pd–P (2.47 Å), 1.8 Pd–Pd (3.24 Å) and 0.9 Sb–Sb (3.01 Å) bonds per nm², for the two new faces together.", "The slab is bare and stoichiometric. A learned potential (PET-OMat) chose its cut and starting positions, from which r²SCAN relaxed it. A reconstruction may have been missed, and no other thickness was tried.", "The values leave out spin–orbit coupling."], "structure": {"cell": {"a": 4.58, "c": 21.191}, "sites": [["Ba", "4e", 0, 0, 0.1334], ["Pd", "4c", 0, 0.5, 0], ["Pd", "4e", 0, 0, 0.2933], ["Sb", "4e", 0, 0, 0.4289], ["P", "4d", 0, 0.5, 0.25]], "relaxed_in": "r²SCAN", "starting_structure": "a calculated one, made by putting other elements into a structure from the Materials Project or the Crystallography Open Database and relaxing it with the learned potential PET-OMat", "slab": {"atoms": 60, "thickness_A": 12.3, "surface_cell": {"a": 6.48, "b": 17.05, "gamma": 79.0}}}, "values": {"surface_energy_J_per_m2": 0.78, "work_function_eV": 3.55, "tensile_surface_stress_averaged_over_directions_N_per_m": 0.5, "outer_atoms_move_out_from_slab_middle_A": {"Ba": -0.04}}, "ground_state": {"method": "r²SCAN", "program": "dft", "energy_above_hull_meV_per_atom": 31, "magnetic_order": "none"}, "run_times": {"this_property": ["The learned potential PET-OMat, first guess at the structure, which DFT may not use (10 atoms): 9 s on 4 vCPUs (AMD EPYC).", "The learned potential PET-OMat, screening and relaxations of candidate slabs, 4 runs (at most 112 atoms): from 33 s (1 face) to 4.7 min (14 faces) on 16 vCPUs (AMD EPYC), summing to 7.3 min.", "r²SCAN relaxation in a fixed cell, 4 runs (cell with vacuum): from 50 s (20 atoms, 36 k-points, 5 steps) to 3.4 min (30 atoms, 32 k-points, 5 steps) on 16 vCPUs (Intel Xeon), summing to 10 min.", "r²SCAN single point, 8 runs: from 25 s (10 atoms, 900 k-points) to 2.9 min (60 atoms, 36 k-points, cell with vacuum) on 16 vCPUs, summing to 14 min.", "Together these used 8.4 vCPU-hours.", "These runs were for 4 cuts of its faces together."]}}